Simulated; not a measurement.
{"formula": "RbNiAsBr6", "space_group": "P312", "property": "magnetic ground state among collinear orders", "method": {"name": "r²SCAN+U+rVV10 (U = 2.4 eV on Ni)", "program": "dft", "known_error": "On oxides and halides with a U in our tests, it told rightly whether a magnet has a net moment or is an antiferromagnet in 158 of 184, missed measured ordered moments by 0.3 μB on average, and gave an order to 10 of 11 that really have none. Its competing phases and elements may have used any of our builds. Put on one zero, their energies agreed within 0.13 meV per atom in nine of ten, but about one magnetic run in fifty ended in another state."}, "notes": ["The moments are spins alone, and a site's is that within a sphere whose radius is about 0.4 of its atom's shortest bond.", "In our tests on five chlorides and bromides, the gap in r²SCAN with a U was up to 1.5 eV too narrow."], "caution": "Some of these results are doubtful; see the notes after them.", "values": {"magnetic_order": "ferromagnetic", "kind_of_order_is_decided_in_this_method": false, "net_moment_μB_per_formula_unit": 2.0, "magnetisation_T": 0.079, "site_moments_μB": {"Ni": 1.65, "Br": 0.04}, "list_of_orders": [{"order": "spins opposed in 2/3 of the Ni–Ni pairs at 6.69 Å and none at 7.64 Å", "energy_meV_per_magnetic_atom": -0.1}, {"order": "spins opposed in none of the Ni–Ni pairs at 6.69 Å and all at 7.64 Å", "energy_meV_per_magnetic_atom": -0.1}, {"order": "spins opposed in 2/3 of the Ni–Ni pairs at 6.69 Å and all at 7.64 Å", "energy_meV_per_magnetic_atom": -0.1}, {"order": "parallel spins", "energy_meV_per_magnetic_atom": 0}]}, "structure": {"cell": {"a": 6.694, "c": 7.637}, "sites": [["Rb", "1a", 0, 0, 0], ["Ni", "1d", "1/3", "2/3", 0.5], ["As", "1f", "2/3", "1/3", 0.5], ["Br", "6l", 0.0106, 0.3696, 0.6956]], "relaxed_in": "r²SCAN+U+rVV10 (U = 2.4 eV on Ni)", "starting_structure": "a calculated one from the Alexandria database"}, "ground_state": {"method": "r²SCAN+U+rVV10", "program": "dft", "energy_above_hull_meV_per_atom": 72}, "notes_on_the_results": {"notes": ["By their coarse meshes of k-points, the list's energies can be several meV off.", "The lowest orders that were compared lie within 1 meV per magnetic atom of each other, so in this method the crystal would order only below about 10 K, if at all, unless other pairs of spins couple more strongly.", "The magnetic order is undecided, since the lowest states are too close to rank with confidence. One of them has opposed spins and no net moment, and the values are for another.", "This is the lowest state found from five collinear starts. The list's distances and energies, per Ni, are from rougher runs with fewer k-points, on the structure relaxed from parallel spins. With the full k-points, and relaxed only where that promised a gain, the best other state lies within 0.1 meV per Ni of it. In the rougher runs, an opposed order at −0.1 meV per Ni has a gap in r²SCAN+U+rVV10 that is 0.05 eV wider than parallel spins'. The list leaves out the state without moments, which lies at +2134."]}}